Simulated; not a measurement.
{"formula": "Sc2Co21B6", "space_group": "Fm-3m", "property": "Raman spectrum", "method": {"name": "harmonic modes at Γ, from force constants by displacements in r²SCAN", "program": "The DFT code, with our own scripts for the modes and their symmetries", "known_error": "In our tests on 8 metals, half of 23 measured Raman lines were met within 2.1%, but three were 13 to 15% off."}, "notes": ["Only a few kinds of bond are examined in naming a mode's motion, so it may also stretch others.", "The lines' areas aren't calculated.", "Scattering by magnons is left out.", "The k-points can move a metal's low modes far: in our tests a denser mesh raised one by half in one metal, and made a large imaginary one real in another.", "The remaining notes are on the crystal's structure and ground state.", "r²SCAN puts the magnetic metals Cr, Fe and Co too low in energy beside many of their compounds, so one that has been made can seem unstable, most of all where that element is among its competing phases.", "r²SCAN can give a metal moments that are too large, or that the real one lacks, and can choose the wrong order."], "caution": "Some of these results are doubtful; see the notes after them.", "values": {"lines_allowed_by_symmetry": 13, "strongest_line_cm-1": null, "strongest_line_percent_of_area": null, "strongest_line_efficiency_1e-9_per_cm_per_sr": null, "total_efficiency_1e-9_per_cm_per_sr": null, "lines": [{"frequency_cm-1": 145, "symmetry": "T2g", "kinetic_energy_and_motion": "Co 80%, Sc 20%"}, {"frequency_cm-1": 175, "symmetry": "Eg", "kinetic_energy_and_motion": "Co 100%"}, {"frequency_cm-1": 197, "symmetry": "Eg", "kinetic_energy_and_motion": "Co 72%, B 28%"}, {"frequency_cm-1": 197, "symmetry": "T2g", "kinetic_energy_and_motion": "Co 95%"}, {"frequency_cm-1": 224, "symmetry": "T2g", "kinetic_energy_and_motion": "Co 95%"}, {"frequency_cm-1": 229, "symmetry": "A1g", "kinetic_energy_and_motion": "Co 91%"}, {"frequency_cm-1": 264, "symmetry": "A1g", "kinetic_energy_and_motion": "Co 100%"}, {"frequency_cm-1": 267, "symmetry": "T2g", "kinetic_energy_and_motion": "Co 97%"}, {"frequency_cm-1": 271, "symmetry": "Eg", "kinetic_energy_and_motion": "Co 100%"}, {"frequency_cm-1": 275, "symmetry": "T2g", "kinetic_energy_and_motion": "Sc 72%, Co 28%"}, {"frequency_cm-1": 447, "symmetry": "Eg", "kinetic_energy_and_motion": "B 71%, Co 29%; stretches Co–B"}, {"frequency_cm-1": 458, "symmetry": "A1g", "kinetic_energy_and_motion": "B 91%; stretches Co–B"}, {"frequency_cm-1": 531, "symmetry": "T2g", "kinetic_energy_and_motion": "B 94%; stretches Co–B"}], "optical_modes_by_where_symmetry_allows_them": {"Raman": "3A1g + 4Eg + 6T2g", "infrared": "8T1u", "neither Raman nor infrared": "A2g + 2A2u + 2Eu + 4T1g + 4T2u"}}, "structure": {"cell": {"a": 10.526}, "sites": [["Sc", "8c", 0.25, 0.25, 0.25], ["Co", "4a", 0, 0, 0], ["Co", "32f", 0.3868, 0.3868, 0.3868], ["Co", "48h", 0, 0.1719, 0.1719], ["B", "24e", 0.2684, 0, 0]], "relaxed_in": "r²SCAN", "starting_structure": "a calculated one from the Materials Project"}, "ground_state": {"method": "r²SCAN", "program": "dft", "energy_above_hull_meV_per_atom": 43, "magnetic_order": "ferromagnetic"}, "notes_on_the_results": {"notes": ["In r²SCAN the crystal has no gap, so any laser would be in resonance.", "A separate calculation of its harmonic spectrum, by frozen waves, found no imaginary mode at its own wavevectors."]}, "run_times": {"this_property": ["r²SCAN finite-difference Γ-point phonons with their ground state (29 atoms, 7×7×7 k-mesh, spin-polarised): 29 min on 16 vCPUs (AMD EPYC)."]}}